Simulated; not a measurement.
{"formula": "Ba2YMn3O8", "space_group": "P4/mmm", "property": "band gap", "method": {"name": "HSE06, without phonons or spin–orbit coupling", "program": "dft", "known_error": "In our tests HSE06 left no gap in two magnets that are measured to have one of about 1 eV or more."}, "notes": ["The calculation keeps the crystal's symmetry, so it could miss a gap that needs orbitals or charges to order, or atoms to pair.", "The remaining notes are on the crystal's structure and ground state.", "r²SCAN+U can choose the wrong magnetic order, or give one to a crystal that really has none."], "caution": "The crystal's structure or ground state is in some doubt; see the notes after the results.", "values": {"band_gap_eV": 0.0, "sizes_of_the_largest_moments_within_atomic_spheres_μB": {"Mn": 3.62}}, "structure": {"cell": {"a": 3.923, "c": 11.612}, "sites": [["Ba", "2g", 0, 0, 0.335], ["Y", "1a", 0, 0, 0], ["Mn", "1d", 0.5, 0.5, 0.5], ["Mn", "2h", 0.5, 0.5, 0.1566], ["O", "2e", 0, 0.5, 0.5], ["O", "2h", 0.5, 0.5, 0.3288], ["O", "4i", 0, 0.5, 0.1203]], "relaxed_in": "r²SCAN+U (U = 1.7 eV on Mn)", "starting_structure": "a calculated one from the Materials Project"}, "ground_state": {"method": "r²SCAN+U", "program": "dft", "energy_above_hull_meV_per_atom": 9, "band_gap_eV": 0.0, "magnetic_order": "antiferromagnetic", "kind_of_order_is_decided_in_this_method": false}, "notes_on_the_results": {"notes": ["The remaining notes are on the crystal's structure and ground state.", "The Mn ions lie on a symmetry axis and, by a rough count from the net moment, may have their d level partly filled, and no run started from a Jahn–Teller distortion that alternates from ion to ion. So r²SCAN+U could have missed a gap that needs such a distortion, or an order of the orbitals or charges.", "The crystal comes out as a metal with its U, which suits insulators: a U favours moments, and an order of charges or orbitals that would open a gap can be missed."]}, "run_times": {"this_property": ["HSE06 single point with band energies (28 atoms, 50 k-points, bands at 6 k-points, spin-polarised): 5.0 min on 16 vCPUs (Intel Xeon).", "HSE06 single point with band energies (28 atoms, 50 k-points, bands at 6 k-points, spin-polarised): 68 s on 32 vCPUs (AMD EPYC).", "PBEsol+U single point, 6 runs (28 atoms, 16 k-points, spin-polarised): 19 to 38 s each on 4 vCPUs (Intel Xeon), summing to 2.6 min.", "PBEsol+U search for the lowest filling of the orbitals (28 atoms, 16 k-points, spin-polarised, light settings): 49 s on 4 vCPUs (Intel Xeon).", "Together these used 2.2 vCPU-hours."]}}